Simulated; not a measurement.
{"formula": "Ni2RuCu", "space_group": "P4/mmm", "property": "magnetic ordering temperature, exchange couplings and magnons", "method": {"name": "r²SCAN linear response, with a classical Monte Carlo", "program": "The DFT code and UppASD 6.0.2"}, "notes": ["The spins are turned slightly, with all the electrons free to relax, and the energy is mapped on E = −Σ J e·e over pairs of unit vectors, so a positive J favours parallel spins.", "The Curie–Weiss temperature is much rougher than an ordering temperature, and can have the wrong sign where couplings compete.", "A coupling's neighbours are the number of such pairs that an atom of its first site has, on average."], "caution": "Some of these results are doubtful; see the notes after them.", "values": {"curie_temperature_K": 100, "mean_field_temperature_K": 126, "curie_weiss_temperature_K": 125, "model_keeps_the_order": true, "magnon_bandwidth_meV": 337, "mean_spins_with_what_they_induce_μB": {"Ni": 0.35, "Ru": 0.29}, "chief_couplings": [{"pair": "Ni–Ru", "distance_Å": 2.55, "neighbours": 4, "J_meV": 2.34}, {"pair": "Ni–Ru", "distance_Å": 4.43, "neighbours": 8, "J_meV": 0.13}, {"pair": "Ni–Ni", "distance_Å": 2.56, "neighbours": 4, "J_meV": 4.02}, {"pair": "Ni–Ni", "distance_Å": 3.44, "neighbours": 1, "J_meV": -0.66}, {"pair": "Ni–Ni", "distance_Å": 3.58, "neighbours": 1, "J_meV": 2.39}, {"pair": "Ni–Ni", "distance_Å": 3.62, "neighbours": 4, "J_meV": 0.3}, {"pair": "Ni–Ni", "distance_Å": 4.4, "neighbours": 4, "J_meV": 2.27}, {"pair": "Ni–Ni", "distance_Å": 5.09, "neighbours": 4, "J_meV": -1.0}, {"pair": "Ru–Ru", "distance_Å": 2.56, "neighbours": 4, "J_meV": -0.7}, {"pair": "Ru–Ru", "distance_Å": 5.13, "neighbours": 4, "J_meV": -0.9}]}, "structure": {"cell": {"a": 2.563, "c": 7.02}, "sites": [["Ni", "2g", 0, 0, 0.2549], ["Ru", "1c", 0.5, 0.5, 0], ["Cu", "1d", 0.5, 0.5, 0.5]], "relaxed_in": "r²SCAN", "starting_structure": "a calculated one from the Alexandria database"}, "ground_state": {"method": "r²SCAN", "program": "dft", "energy_above_hull_meV_per_atom": 101, "magnetic_order": "ferromagnetic", "kind_of_order_is_decided_in_this_method": false}, "notes_on_the_results": {"notes": ["In this calculation it is a metal.", "All of one atom's couplings add up to: Ni +36.3, Ru +21.7 meV. The model fades them out between 12 and 24 Å, and each sum is of the faded ones, though the chief couplings are given whole.", "In the model this order is stable against every small turn, so no spiral, canting or other order lies lower. But the DFT code, with all the couplings that its k-mesh gives and none faded out, warned that the order is unstable. So it is doubtful that the order holds, though the model keeps it.", "Moments this small change their size as they turn, which the model leaves out, so the temperatures may be wrong by a factor of two or more. Couplings that oppose this order cancel 37% of those that favour it. The Monte Carlo's figure is sensitive to errors in that share.", "The magnons are from linear spin-wave theory without anisotropy, and the stiffness D of ħω = Dq² is 282 meV Å², the geometric mean of three principal values that run from 140 to 1100. That is an exchange stiffness A of 2.4 pJ/m. But the long waves depend too much on distant couplings for that to be given as a value. The higher magnons would be broadened by the electrons' spin flips. The model holds these small moments at a fixed size, so its magnons may be far off.", "The response is on a k-mesh of 2,000 points, with a smearing of 0.1 eV.", "A metal's distant couplings converge slowly. In our test on 142 metals of up to 16 atoms, by the force theorem, a k-mesh 1.5 times as fine, with the couplings faded out by 36 Å, changed the mean-field temperature by a median 1%. It changed those stiffnesses and magnon speeds that we would give as values by a median 3%, and one in ten by over 14%, and it reversed the order's stability against small turns in 9 of the metals.", "The remaining notes are on the crystal's structure and ground state.", "The magnetic order is undecided, since the lowest states are too close to rank with confidence. DFT often gives a metal weak moments that the real one lacks, so this one's may not be real.", "The ground state leaves out spin–orbit coupling, which is strong on Ru, and can change or remove the moments, and with them the order and any gap."]}, "run_times": {"this_property": ["r²SCAN single point (4 atoms, 324 k-points, spin-polarised, light settings): 6 s on 4 vCPUs (Intel Xeon).", "r²SCAN single point with exchange couplings (4 atoms, 2,000 k-points, spin-polarised): 7.9 min on 4 vCPUs (Intel Xeon).", "UppASD, classical Heisenberg Monte Carlo temperature scan with the model's ground state and spin waves (3 spins and 5,673 couplings per cell, supercells of some thousands of spins): 9.5 min on 4 vCPUs (AMD EPYC).", "Together these used 70 vCPU-minutes."]}}